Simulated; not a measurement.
{"formula": "DyNi4As2", "space_group": "P4_2/mnm", "property": "relaxed structure and formation energy", "method": {"name": "r²SCAN", "program": "our DFT code", "known_error": "On compounds of trivalent lanthanides with 4f in the core in our tests, it missed measured volumes by 1.5% and five formation enthalpies by 0.1 eV per atom on average. Its competing phases and elements may have used one too. Put on one zero, their energies agreed within 0.13 meV per atom in nine of ten, but about one magnetic run in fifty ended in another state."}, "notes": ["A learned potential took the relaxation's first steps, and DFT finished it. No distortion of lower symmetry was looked for, except any that an order of spins or orbitals brings, so the crystal may be unstable against one.", "The hull is built from a list of measured and predicted phases of these elements, in the same method. Most of those were relaxed by a learned potential and then loosely by DFT, which in a few left the potential's cell as it was.", "The states at the Fermi level are averaged over about 0.1 eV.", "Our list of phases has no other structure of this formula, so none was compared.", "Dy is calculated as trivalent, with its 4f electrons held in the core, so their moment and levels are left out. Its PAW file is pslibrary's, regenerated with an added f projector that was set by agreement with VASP.", "Holding 4f in the core leaves false steps in formation energy from one lanthanide to the next. The energy above the hull mostly cancels these steps. A frozen 4f shell overstates the lanthanides' contraction."], "values": {"formation_energy_eV_per_atom": -0.659, "energy_above_hull_meV_per_atom": 5, "band_gap_eV": 0.0, "states_at_fermi_level_per_eV_per_atom": 0.72, "unenhanced_sommerfeld_coefficient_mJ_per_K2_per_mol_of_atoms": 1.69, "density_g_per_cm3": 9.4, "volume_Å3_per_atom": 13.81, "magnetic_order_without_4f_moments": "none", "dimensions_of_bonding": 3, "is_polar": false, "nearest_neighbours_Å": {"Ni–As": 2.38, "Dy–As": 2.87}, "neighbours": {"Dy": "6 As (2 at 2.87 and 4 at 2.90 Å), 12 Ni (4 at 3.17 and 8 at 3.18 Å) and 2 Dy at 3.73 Å [DyAs₆ octahedron, angles 80 to 100°]", "Ni": "3 As (2 at 2.38 and 1 at 2.39 Å), 6 Ni (1 at 2.55, 4 at 2.59 and 1 at 2.63 Å) and 3 Dy (1 at 3.17 and 2 at 3.18 Å)", "As": "6 Ni (4 at 2.38 and 2 at 2.39 Å) and 3 Dy (1 at 2.87 and 2 at 2.90 Å)"}, "lowest_mixture_of_other_formulas": [{"formula": "Dy6Ni20As13", "space_group": "P-6", "share_of_atoms": 0.796, "formation_energy_eV_per_atom": -0.741, "structure_is_by_analogy": true}, {"formula": "Ni", "share_of_atoms": 0.163}, {"formula": "DyAs", "space_group": "Fm-3m", "share_of_atoms": 0.041, "formation_energy_eV_per_atom": -1.82, "structure_is_from": "the Materials Project"}], "energy_above_that_mixture_meV_per_atom": 5}, "structure": {"cell": {"a": 7.201, "c": 3.73}, "sites": [["Dy", "2a", 0, 0, 0], ["Ni", "8i", 0.1538, 0.5876, 0], ["As", "4f", 0.2816, 0.2816, 0]], "relaxed_in": "r²SCAN", "before_relaxation": {"source": "a calculated one from the Materials Project", "space_group": "P4_2/mnm", "cell": {"a": 7.195, "c": 3.737}, "sites": [["Dy", "2a", 0, 0, 0], ["Ni", "8i", 0.1537, 0.588, 0], ["As", "4f", 0.2815, 0.2815, 0]]}}, "notes_on_the_results": {"notes": ["Through its 6 As, Dy shares edges with 2 Dy and 12 Ni, and corners with 8 Dy (Dy–As–Dy 140°) and 12 Ni. Through its 3 As, Ni shares edges with 3 Dy and 1 Ni, and corners with 3 Dy and 13 Ni (Ni–As–Ni 66 to 148°).", "The formation energy is relative to hcp Dy (taken without spin, though weak 5d moments would lower that metal by about 20 meV per atom in r²SCAN with 4f frozen), ferromagnetic fcc Ni and black As (not its usual form).", "The relaxed crystal is itself among the listed phases, one from the Materials Project, and the Materials Project or the COD lists a sample in its space group.", "No lower state came from starting with parallel or opposed spins."]}, "run_times": {"relaxation_and_ground_state": ["The learned potential PET-OMat, first guess at the structure, which DFT may not use (14 atoms): 10 s on 4 vCPUs (Intel Xeon).", "Our DFT code, r²SCAN single point, 12 runs (14 atoms): from 13 s (160 k-points, light settings) to 57 s (160 k-points, spin-polarised, light settings) on 4 vCPUs (AMD EPYC), summing to 6.2 min.", "Our DFT code, r²SCAN single point (28 atoms, 96 k-points, spin-polarised, light settings): 51 s on 16 vCPUs (AMD EPYC).", "Our DFT code, r²SCAN relaxation (14 atoms, 192 k-points, 5 steps): 12 s on 16 vCPUs (AMD EPYC).", "Our DFT code, r²SCAN single point with band energies (14 atoms, 224 k-points, bands at 138 k-points): 16 s on 16 vCPUs (AMD EPYC).", "Together these used 46 vCPU-minutes."]}}